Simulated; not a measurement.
{"formula": "PbBi2S4", "space_group": "Pnma", "property": "the elastic constants, and the bulk, shear and Young's moduli", "method": {"name": "small strains, starting from the crystal as relaxed in PBE", "program": "our DFT code", "run_in": "PBE", "as_run": ["Our DFT code strained the relaxed crystal, in PBE."], "by_quantity": ["bulk modulus: PBE, Hill's mean"], "in_general": "The cell is strained slightly along each independent direction, its atoms are relaxed, and the elastic constants are read from the stresses, in the ground state's own method and magnetic order. The moduli are Hill's means for a dense polycrystal at 0 K. They say how a perfect crystal gives at first, and nothing of when it yields or breaks. Our DFT code, VASP or ABINIT gives the forces and stresses, and our own scripts fit the constants to them. Outside our DFT code they also relax the atoms, and they correct VASP's stress for its cutoff."}, "notes": ["Our DFT code strained the relaxed crystal, in PBE."], "caution": "Some of these results are doubtful; see the notes after them.", "values": {"bulk_modulus_in_GPa": 32, "shear_modulus_in_GPa": 16, "Young's_modulus_in_GPa": 41}, "structure": {"cell": {"a": 12.403, "b": 4.065, "c": 14.918}, "sites": [["Pb", "4c", 0.2176, 0.25, 0.1685], ["Bi", "4c", 0.0795, 0.25, 0.8997], ["Bi", "4c", 0.0627, 0.25, 0.3914], ["S", "4c", -0.0067, 0.25, 0.212], ["S", "4c", 0.0838, 0.25, 0.5827], ["S", "4c", 0.2871, 0.25, 0.8134], ["S", "4c", 0.3688, 0.25, 0.5298]], "relaxed_in": "PBE", "starting_structure": "a measured one from the Crystallography Open Database"}, "notes_on_the_results": {"notes": ["Elastic constants in GPa (atoms relaxed under strains of about 1%, x along a and y in the plane of a and b): C₁₁ = 43.1, C₁₂ = 15.2, C₁₃ = 7.2, C₂₂ = 84.7, C₂₃ = 29.2, C₃₃ = 75.1, C₄₄ = 27.0, C₅₅ = 10.0, C₆₆ = 6.0.", "A polycrystal, by Hill's mean: bulk modulus 31.6 GPa, shear modulus 15.8 GPa, Young's modulus 40.5 GPa, Poisson's ratio 0.29. The crystal is so anisotropic that the mean is only a rough guide, since Reuss's and Voigt's bounds put the shear modulus between 12.8 and 18.7 GPa."]}, "run_times": {"this_calculation": ["Our DFT code, PBE relaxation in a fixed cell for the elastic constants, 7 runs (28 atoms, 24 k-points): from 17 s (4 steps) to 82 s (7 steps) on 16 vCPUs, summing to 4.7 min."]}}